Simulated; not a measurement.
{"formula": "VCo3", "space_group": "P6_3/mmc", "property": "relaxed structure and ground state", "method": {"name": "r²SCAN+D4", "program": "dft", "in_general": "The crystal is relaxed with density functional theory in a plane-wave PAW code, using r²SCAN+D4, with spin. That is r²SCAN, a meta-GGA functional, with the D4 correction for dispersion forces. DFT starts from a learned potential's guess (PET-MAD or PET-OMat) where that lies near the starting structure, and from the starting structure too where the guess goes far. A few collinear magnetic orders are tried wherever a moment survives, and the relaxation keeps the starting symmetry unless such an order lowers it. All this is at 0 K, for perfectly ordered crystals, without zero-point energy, spin–orbit coupling or a Hubbard U. D4 adds an attraction between pairs of atoms, whose strength goes by their elements, their numbers of neighbours and their estimated charges, and a term for triples. For many elements the pairs' strength can change abruptly with the number of neighbours, which put steps of up to 40 meV per atom in the energies of their measured crystals as we scaled the cells. Such steps turned up with Be, Na, Mg, K, Ca, Cr, Mn, Fe, Co, Ni, Rb, Sr, Tc, Ru, Pd, In, Sn, Cs, Ba, Eu, Re, Os, Tl and Pb, though seldom with some of them. Smaller ones, of up to about 7 meV per atom, also turned up with some of the other elements, most often Mo and W.", "caveats": ["In our tests, without D4, r²SCAN made most magnetic metals' net moments too large, a few by over half. A weak moment can be several times too large, and even a large one may not be real.", "r²SCAN puts the magnetic metals Cr, Fe and Co too low in energy beside many of their compounds, so one that has been made can seem unstable, most of all where that element is among its competing phases. In our tests, the formation energies of CoSb, Co₂P, Zr₂Co, HfCo₂, FeGe, FeSi and Cr₃Si lay about 0.1 to 0.2 eV per atom above measured ones, but those of Pt's alloys with Cr or Fe (CrPt₃, FePt, FePt₃ and Fe₃Pt) lay about as far below."]}, "notes": ["r²SCAN puts the magnetic metals Cr, Fe and Co too low in energy beside many of their compounds, so one that has been made can seem unstable, most of all where that element is among its competing phases. In our tests, the formation energies of CoSb, Co₂P, Zr₂Co, HfCo₂, FeGe, FeSi and Cr₃Si lay about 0.1 to 0.2 eV per atom above measured ones, but those of Pt's alloys with Cr or Fe (CrPt₃, FePt, FePt₃ and Fe₃Pt) lay about as far below.", "In our tests, without D4, r²SCAN made most magnetic metals' net moments too large, a few by over half. A weak moment can be several times too large, and even a large one may not be real.", "The dispersion term of r²SCAN+D4 can change abruptly with an atom's number of neighbours. As we scaled measured crystals' cells, this put steps of up to 9 meV per atom in the energies of some with Co. We didn't check this crystal or its elements' references for such a step. One could make its cell and energy wrong."], "values": {"volume_Å3_per_atom": 10.76, "density_g_per_cm3": 8.78, "formation_energy_eV_per_atom": -0.048, "band_gap_eV": 0.0, "magnetic_order": "ferrimagnetic", "net_spin_moment_μB_per_formula_unit": 1.88, "largest_atomic_spin_moment_μB": 1.19}, "structure": {"cell": {"a": 4.964, "c": 12.104}, "sites": [["V", "2b", 0, 0, 0.25], ["V", "4f", "1/3", "2/3", 0.0889], ["Co", "6h", 0.5041, 0.0082, 0.25], ["Co", "12k", 0.1665, 0.333, 0.5827]], "relaxed_in": "r²SCAN+D4", "starting_structure": "a calculated one from the Materials Project", "before_relaxation": {"space_group": "P6_3/mmc", "cell": {"a": 4.924, "c": 12.012}, "sites": [["V", "2b", 0, 0, 0.25], ["V", "4f", "1/3", "2/3", 0.089], ["Co", "6h", 0.5047, 0.0094, 0.25], ["Co", "12k", 0.1662, 0.3324, 0.5825]]}}, "notes_on_the_results": {"notes": ["Relaxed VCo₃: space group P6_3/mmc, 24 atoms in the primitive cell, 10.76 Å³ per atom, 8.78 g/cm³", "Neighbours: V1 has 12 Co at 2.48 Å [anticuboctahedron]. V2 has 12 Co (3 at 2.44, 6 at 2.48 and 3 at 2.52 Å) [cuboctahedron]. Co1 has 8 Co (2 at 2.42, 4 at 2.47 and 2 at 2.54 Å) and 4 V (2 at 2.44 and 2 at 2.48 Å) [anticuboctahedron]. Co2 has 8 Co at 2.46 to 2.49 Å and 4 V (3 at 2.48 and 1 at 2.52 Å) [cuboctahedron]. The shortest V–V distance is 3.47 Å.", "Formation energy: −0.048 eV per atom, from bcc V (space group Im-3m) and ferromagnetic fcc Co (space group Fm-3m; r²SCAN+D4 puts this form 26 meV per atom lower than hcp Co).", "Magnetism: ferrimagnetic, with a net moment of 1.88 μB per formula unit (μ₀M = 0.509 T). Spins are parallel out to 2.42 Å, and opposed in all of the Co1–V2 pairs at 2.44 Å and in none of the Co2–Co2 pairs at 2.46 Å. The moments within atomic spheres, whose radii are about 0.4 of each atom's shortest bond and so grow with it, are V1 −1.17, V2 −1.07, Co1 1.06, Co2 1.19 μB.", "This is the lowest state found from 86 collinear starts. On the structure relaxed from parallel spins, rougher runs with fewer k-points give the states these energies in meV per V or Co atom, by the share of pairs that are opposed: this order (all of Co1–V2 at 2.44 Å, none of Co2–Co2 at 2.46 Å, none of Co1–Co2 at 2.47 Å and none of V1–V1 at 6.05 Å), 0; 3/4 of Co1–V2 at 2.44 Å, half of Co2–Co2 at 2.46 Å, 1/4 of Co1–Co2 at 2.47 Å and all of V1–V1 at 6.05 Å (0.2 to 1.0 μB on V), +27; all of Co1–V2 at 2.44 Å, all of Co2–Co2 at 2.46 Å, none of Co1–Co2 at 2.47 Å and all of V1–V1 at 6.05 Å (0.6 μB on V), +31. Some spins of a parallel start turned over by themselves, so there is no relaxed parallel state to compare with. The list leaves out further states, from +33 up.", "Band gap (r²SCAN+D4): none, so it is a metal. The density of states at the Fermi level, averaged over about 0.1 eV, is 0.72 per eV per atom. Its spin polarisation is 91%, in favour of the minority spin."]}, "run_times": {"this_calculation": ["r²SCAN+D4 single point (24 atoms, 50 k-points, spin-polarised): 46 s on 4 vCPUs (AMD EPYC).", "r²SCAN+D4 single point, 47 runs (24 atoms, 147 k-points, spin-polarised, light settings): 14 s to 12 min each on 16 vCPUs, summing to 1.9 h.", "r²SCAN+D4 single point, 33 runs (spin-polarised, light settings): from 1.9 min (24 atoms, 147 k-points) to 39 min (48 atoms, 98 k-points) on 32 vCPUs, summing to 3.6 h.", "r²SCAN+D4 relaxation (24 atoms, 192 k-points, spin-polarised, 6 steps): 55 s on 16 vCPUs (AMD EPYC).", "r²SCAN+D4 single point (24 atoms, 147 k-points, light settings): 15 s on 4 vCPUs (AMD EPYC).", "r²SCAN+D4 single point, 7 runs (24 atoms, spin-polarised): from 7 s to 92 s (both of those: 147 k-points, light settings) on 16 vCPUs, summing to 2.7 min.", "r²SCAN+D4 single point, with its SCF unconverged, 24 runs (spin-polarised, light settings): from 2.2 min to 24 min (both of those: 24 atoms, 147 k-points) on 16 vCPUs, summing to 3.5 h.", "r²SCAN+D4 single point with band energies (24 atoms, 400 k-points, bands at 104 k-points, spin-polarised): 36 s on 16 vCPUs (AMD EPYC).", "Together these used 202 vCPU-hours."]}}